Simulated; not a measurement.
{"material": "amorphous Al₅₃Hf₄₇ oxide", "nominal_atomic_percent": {"Al": 19.38, "Hf": 17.18, "O": 63.44}, "how_its_cells_were_made": "The learned potential PET-MAD-S 1.6 cooled 6 melts of about 101 atoms (starting temperature 4200 to 4400 K) at 93 to 97 K/ps, with its pressure corrected to DFT's, to 45% of their starting temperature, and then to 300 K in a few ps. VASP, in r²SCAN+rVV10 without spin, then relaxed each glass's atoms and volume at 0 K. Springs kept the hot anions from pairing. So fast a quench leaves more disorder than a real glass has, and the composition may really crystallise or unmix.", "cells": 6, "density": {"method": "The volume that VASP's r²SCAN+rVV10 gave after the learned potential's quench.", "known_error": "It was 4% from the measured density (root mean square) in 45 oxide glasses and dense films.", "g_per_cm3": 6.66}, "thermal_conductivity": {"method": "Calculated by the harmonic theory of Allen and Feldman, in r²SCAN+rVV10 without spin, by our plane-wave PAW DFT code. That relaxed each cell's atoms again at its volume, to 0.003 eV/Å, and found its force constants by perturbation theory, at 500 eV and Γ. They were interpolated to 4×4×4 wavevectors, with the long-ranged forces of the Born charges. A mode's diffusivity sums its couplings to the others by the heat flux, and we gave that sum's delta function a Gaussian's standard deviation of 1.3 to 1.4 meV, which is four spacings of the lower half of the modes. The modes have Bose–Einstein statistics, and the structure is frozen at every temperature. Anharmonicity, the long free paths of sound waves, any electrons' heat and a film's interfaces are left out.", "known_error": "It usually reads low, and it failed its check on films. For about 55 bulk oxide glasses at room temperature, it gave a median 0.8 of the measured value, and 0.65 to 1.1 for eight in ten. About a quarter of those were measured as diffusivities, which we multiplied by our own heat capacities. For 19 oxide and nitride films the median was 0.8 too, but that range was 0.5 to 1.6, and it predicted the changes between one laboratory's films no better than assuming none. In–Zn and In–Ga–Zn oxides read 0.45 to 0.75, and no oxide of Hf or Zr could be checked. Other temperatures are nearly unchecked, and the cold values can be much lower still, as Si₃N₄'s was at 100 K.", "numerical_tests": "In tests on three to fourteen oxide cells each, other k-points, a higher cutoff or HSE06 moved the value at 300 K by under 2%. Twice the atoms moved Al₂O₃'s by 2%, and SiO₂'s by −1 ± 8%. VASP's force constants, with our own sum, agreed within 3% in two cells.", "cautions": ["Some of these results are doubtful; see the notes after them."], "at_300_k_w_per_m_k": 0.913, "its_standard_error_over_the_cells": 0.02, "by_cell_at_300_k_w_per_m_k": {"1": 0.852, "2": 0.852, "3": 0.958, "4": 0.966, "5": 0.891, "6": 0.957}, "thermal_diffusivity_at_300_k_mm2_per_s": 0.361, "by_temperature_w_per_m_k": {"100 K": 0.382, "150 K": 0.567, "200 K": 0.716, "250 K": 0.829, "300 K": 0.913, "400 K": 1.02, "500 K": 1.08, "600 K": 1.12}, "notes_on_the_results": {"cautions": ["In cell 6, some interpolated modes away from Γ are imaginary, and are left out."]}}, "minimum_thermal_conductivity": {"method": "Cahill and Pohl's formula, for comparison, with the speeds of sound from Voigt's averages of VASP's r²SCAN+rVV10 elastic constants. For those a learned potential proposed how the ions follow a strain.", "known_error": "For about 75 oxides and nitrides, the value at 300 K was a median 1.0 times the measured one, and 0.7 to 1.6 for eight in ten. Such cells' Young's moduli average about a fifth under the measured ones, so the speeds are probably a tenth low.", "longitudinal_and_transverse_speeds_km_per_s": [5.61, 2.92], "at_300_k_w_per_m_k": 1.1, "at_high_temperature_w_per_m_k": 1.3}, "thermodynamics": {"method": "Our harmonic sums over the same r²SCAN+rVV10 modes of our DFT code, at constant volume.", "known_error": "They weren't checked against measurements. They leave out anharmonicity, expansion, the glass transition and the configurational entropy.", "heat_capacity_j_per_g_k": {"100 K": 0.136, "150 K": 0.216, "200 K": 0.284, "250 K": 0.338, "300 K": 0.379, "400 K": 0.435, "500 K": 0.468, "600 K": 0.488}, "vibrational_entropy_at_300_k_j_per_k_and_mole_of_atoms": 16.7, "zero_point_energy_mev_per_atom": 79.3}, "vibrations": {"method": "Our sums over the same harmonic r²SCAN+rVV10 modes and Allen–Feldman diffusivities of our DFT code, with the cells pooled. A participation ratio is 1 where all atoms share a mode's energy equally.", "known_error": "They weren't checked against measurements. In four cells of various glasses, VASP's wavenumbers agreed within about 5 cm⁻¹ (root mean square). So small a cell describes the lowest band poorly, and overstates a localised mode's participation ratio.", "columns": ["per cent of the modes", "their mean diffusivity in mm²/s", "per cent of the conductivity at 300 K", "their mean participation ratio at Γ", "per cent of the infrared intensity at Γ, by the Born charges of every cell"], "by_wavenumber_per_cm": {"0 to 100": [6.6, 0.627, 16.1, 0.17, 0.7], "100 to 200": [14.4, 0.359, 19.6, 0.25, 3.6], "200 to 300": [14.2, 0.354, 17.6, 0.42, 10.1], "300 to 400": [14.1, 0.367, 16.2, 0.42, 15.4], "400 to 500": [13.4, 0.34, 12.5, 0.39, 18.8], "500 to 600": [12.1, 0.297, 8.2, 0.35, 18.7], "600 to 700": [9.3, 0.274, 4.8, 0.3, 13.8], "700 to 800": [8.2, 0.255, 3.1, 0.25, 10.1], "800 to 900": [6.0, 0.24, 1.7, 0.17, 6.5], "900 to 1000": [1.7, 0.102, 0.2, 0.05, 2.0], "1000 to 1100": [0.1, 0.074, 0.0, 0.02, 0.3]}}, "dielectric_response": {"method": "Perturbation theory in r²SCAN+rVV10 by our DFT code, on a shifted 2×2×2 mesh, with the ions' part from the harmonic modes at Γ. One soft mode can dominate that part in a cell, so these are medians over every cell.", "known_error": "These weren't themselves checked against measurements. In 356 oxide cells both constants were a median 2% above those of a method in VASP, whose static constant erred by about 25% against measured oxides. That one was 1.6 to 1.8 times too high for five of nine films with much La or Zr, and only 0.4 to 0.6 of the four highest measured constants, those of Nb₂O₅, SrTa₂O₆, LaLuO₃ and a bismuth borate.", "electronic_dielectric_constant": 3.63, "static_dielectric_constant": 13.8, "mean_born_charges_e": {"Al": 2.93, "Hf": 4.72, "O": -2.17}}, "run_times": ["r²SCAN+rVV10 relaxation, perturbation theory with a field and Allen–Feldman sums in our DFT code, 6 runs (96 to 104 atoms): 553 to 663 s each on 16 vCPUs (AMD EPYC)."]}